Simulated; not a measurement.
{"formula": "PaAsTe", "space_group": "I4/mmm", "property": "magnetic ground state among collinear orders", "method": {"name": "r²SCAN+rVV10", "program": "our DFT code", "known_error": "On compounds of Ce, Yb and the actinides in our tests, it told rightly whether a magnet has a net moment or is an antiferromagnet in 29 of 41, and gave moments to 30 of 43 that have no magnetic order. Its competing phases and elements may have used any of our builds. Put on one zero, their energies agreed within 0.13 meV per atom in nine of ten, but about one magnetic run in fifty ended in another state."}, "notes": ["The moments are spins alone, and a site's is that within a sphere whose radius is about 0.4 of its atom's shortest bond.", "The values with spin–orbit coupling rest on a further run, with no atom moved and the spins started along c. All the others leave it out.", "Few compounds of Pa have been made, so a missing competing phase is likelier than usual.", "A partly filled 5f shell has several states in r²SCAN, and a calculation can end in one that is up to 0.1 eV per atom above the lowest, with another gap and another ranking of the magnetic orders. In our tests, r²SCAN's volumes for metals with moments on uranium, plutonium or americium ran from 6% too small to 15% too large.", "DFT can miss strong correlation in the 5f bands of protactinium, so the real states at the Fermi level may be quite different."], "caution": "Some of these results are doubtful; see the notes after them.", "values": {"magnetic_order": "antiferromagnetic", "kind_of_order_is_decided_in_this_method": true, "net_moment_μB_per_formula_unit": 0.0, "site_moments_μB": {"Pa": [0.45, -0.45]}, "with_spin_orbit": {"sizes_of_spin_moments_μB": {"Pa": 0.3}}, "without_it_on_the_same_k_points": {"sizes_of_spin_moments_μB": {"Pa": 0.46}}, "list_of_orders": [{"order": "the ground state's order (spins opposed in none of the Pa–Pa pairs at 3.88 Å, half at 4.24 Å, half at 5.44 Å and all at 6.00 Å)", "energy_meV_per_magnetic_atom": -6.9}, {"order": "spins opposed in none of the Pa–Pa pairs at 3.88 Å, all at 4.24 Å, half at 5.44 Å and none at 6.00 Å", "energy_meV_per_magnetic_atom": -0.2}, {"order": "parallel spins", "energy_meV_per_magnetic_atom": 0}, {"order": "spins opposed in all of the Pa–Pa pairs at 3.88 Å, half at 4.24 Å, half at 5.44 Å and all at 6.00 Å", "energy_meV_per_magnetic_atom": 1.7}]}, "structure": {"cell": {"a": 4.231, "c": 16.86}, "sites": [["Pa", "4e", 0, 0, 0.1158], ["As", "4c", 0, 0.5, 0], ["Te", "4e", 0, 0, 0.3141]], "relaxed_in": "r²SCAN+rVV10", "starting_structure": "a calculated one from the Alexandria database"}, "ground_state": {"method": "r²SCAN+rVV10", "program": "our DFT code", "energy_above_hull_meV_per_atom": 0}, "notes_on_the_results": {"notes": ["By their coarse meshes of k-points, the list's energies can be several meV off.", "An estimate puts this formula's other structure higher. It rests on a stored DFT result in VASP's r²SCAN+rVV10, shifted by a fit to the scale of our DFT code's r²SCAN+rVV10. Only the shift depends on a structure that a learned potential relaxed.", "The moments on protactinium are the spins alone, without the orbital moment, which opposes the spin and is usually as large or larger. The real moments on protactinium, and their order, may be quite different, and in many such metals they vanish.", "Spins are parallel out to 3.91 Å, and opposed in half of the Pa–Pa pairs at 4.23 Å and in half at 5.42 Å. The spins form (101) layers 0.9 to 3.2 Å apart, two up and two down. DFT often gives a metal weak moments that the real one lacks, so this one's may not be real.", "This is the lowest state found from nine collinear starts. The list's distances and energies, per Pa, are from rougher runs with fewer k-points, on the structure relaxed from parallel spins. With the two compared states relaxed and with the full k-points, this state lies 7.9 meV per Pa below parallel spins. The list leaves out further states, from +3.7 up.", "Spin–orbit coupling takes the ground state's density of states at the Fermi level from 0.74 to 0.96 per eV per atom. So large a change may come from a sharp peak, and is then unreliable."]}}